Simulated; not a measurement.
{"formula": "CaY2SnO6", "space_group": "R3", "property": "effective masses", "method": {"name": "r²SCAN without spin–orbit coupling or phonons, as the bare bands' conductivity masses, averaged over each edge's carriers at 300 K", "program": "The DFT code and BoltzTraP2 26.3.1", "known_error": "We have no test on bands as narrow as its holes', whose masses depend strongly on the functional, and whose real carriers often hop as small polarons, while in our tests the electrons' masses of 12 semiconductors were 8% off HSE06's."}, "notes": ["A carrier's mass is the harmonic mean over directions.", "The distance to the next band is the least at one k-point, among the states within 0.1 eV of the edge.", "Coordinates of k are in the reciprocal axes of the conventional cell.", "The remaining notes are on the crystal's structure and ground state.", "The gap in r²SCAN is typically 20 to 30% too narrow, by our tests."], "structure": {"cell": {"a": 5.678, "c": 14.918}, "sites": [["Ca", "3a", 0, 0, 0], ["Y", "3a", 0, 0, 0.2184], ["Y", "3a", 0, 0, 0.7219], ["Sn", "3a", 0, 0, 0.5111], ["O", "9b", 0.0051, 0.3704, 0.7792], ["O", "9b", 0.0553, 0.6689, 0.2723]], "relaxed_in": "r²SCAN", "starting_structure": "a calculated one from the Alexandria database"}, "values": {"electron_mass_mₑ": 0.51, "electron_masses_by_direction_mₑ": {"in the ab plane": 0.52, "along c": 0.5}, "electron_density_of_states_mass_mₑ": 0.5, "effective_density_of_conduction_states_at_300_K_per_cm3": 8.8e+18, "conduction_bottom_at": "Γ", "distance_to_the_next_conduction_band_eV": 1.98, "hole_mass_mₑ": 5.2, "hole_masses_by_direction_mₑ": {"in the ab plane": 5.2, "along c": 5.2}, "hole_density_of_states_mass_mₑ": 11, "effective_density_of_valence_states_at_300_K_per_cm3": 8.6e+20, "valence_top_at": "zone-boundary point k = (0.5, 0, 0.5)", "distance_to_the_next_valence_band_eV": 0.02}, "ground_state": {"method": "r²SCAN", "program": "dft", "energy_above_hull_meV_per_atom": 58, "magnetic_order": "none"}, "run_times": {"this_property": ["r²SCAN single point with band energies (10 atoms, 4×4×4 k-mesh, bands at 74 k-points): 15 s on 4 vCPUs (AMD EPYC).", "r²SCAN single point with band energies, 4 runs (10 atoms, 4×4×4 k-mesh): from 10 s to 17 s (both of those: bands at 320 k-points) on 16 vCPUs (AMD EPYC), summing to 58 s.", "BoltzTraP2, band interpolation and Boltzmann transport (10 atoms, 5 bands, 590 irreducible k-points): 8 s on 4 vCPUs (AMD EPYC).", "Together these used 17 vCPU-minutes."]}}